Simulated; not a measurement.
{"formula": "PdAuF6", "space_group": "P-1", "property": "a calculation that gave no result", "of": {"calculation": "magnetocrystalline anisotropy", "settings": {"functional": "r2SCAN", "self-consistent": false}}, "method": {"name": "magnetocrystalline anisotropy, for the crystal as relaxed in r²SCAN", "program": "dft"}, "notes": ["The remaining notes are on the crystal's structure and ground state.", "With spin–orbit coupling a gap in r²SCAN is usually too narrow, so it needn't be nearer the real one than the gap without.", "r²SCAN can choose the wrong magnetic order, or give one to a crystal that really has none."], "caution": "The crystal's structure or ground state is in some doubt; see the notes after the results.", "structure": {"cell": {"a": 5.225, "b": 4.92, "c": 5.384, "alpha": 70.69, "beta": 69.62, "gamma": 59.08}, "sites": [["Pd", "1a", 0, 0, 0], ["Au", "1h", 0.5, 0.5, 0.5], ["F", "2i", 0.072, 0.7392, 0.7569], ["F", "2i", 0.2457, 0.61, 0.2237], ["F", "2i", 0.3549, 0.0493, 0.7775]], "relaxed_in": "r²SCAN", "starting_structure": "a calculated one from the Alexandria database"}, "ground_state": {"method": "r²SCAN", "program": "dft", "energy_above_hull_meV_per_atom": 53, "magnetic_order": "antiferromagnetic"}, "notes_on_the_results": {"notes": ["The anisotropy is not settled, since second variation couldn't be solved, and self-consistent runs alone aren't made for an order of so low a symmetry. The finest k-mesh has 80 points, with a smearing of 0.05 eV.", "The remaining notes are on the crystal's structure and ground state.", "Started from a learned potential's guess instead, DFT relaxes the crystal into another form, with space group P-1 and 13.82 Å³ per atom, which is 9 meV per atom lower, and which the energy above the hull doesn't count.", "Without a U, the gap in r²SCAN of a compound with moments on an open d shell can be several times too narrow."]}, "run_times": {"this_calculation": ["r²SCAN single point with force-theorem magnetic anisotropy, stopped by an error (16 atoms, 80 k-points, spin-polarised): 36 s on 16 vCPUs (AMD EPYC).", "r²SCAN single point (16 atoms, 80 k-points, spin-polarised): 18 s on 16 vCPUs (AMD EPYC).", "pymatgen, Ewald sums of magnetic dipoles: 1 s on 4 vCPUs (Intel Xeon).", "Together these used 14 vCPU-minutes."]}}